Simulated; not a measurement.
{"formula": "TiSi2", "space_group": "Pnma", "property": "Bader charges", "method": {"name": "r²SCAN, with Bader's analysis of the density", "program": "our DFT code", "known_error": "In our tests on over 100 crystals, our DFT code's and VASP's mean charges of an element differed by 0.01 e in the median, and by about 0.3 e at most, in perchlorates, where our DFT code's match a calculation with all the electrons."}, "notes": ["Sites are numbered by element in the order of the structure's list, and are given only where an element's atoms differ by 0.05 e or more.", "A Bader charge is not an oxidation state: in a salt it's usually smaller, and in an alloy it also counts how the atoms share the space.", "Our own script averages the atoms' charges, and gives any maximum of the density on a bond between two like atoms of a non-metal or metalloid to those atoms.", "Electrons between the atoms, as in an electride, count as an atom's unless the density has a maximum there."], "values": {"mean_charges_e": {"Ti": 1.27, "Si": -0.63}, "charges_of_unlike_sites_e": {"Si1": -0.48, "Si2": -0.79}, "mean_basin_volumes_Å3": {"Ti": 10.0, "Si": 16.7}}, "structure": {"cell": {"a": 5.774, "b": 3.525, "c": 8.508}, "sites": [["Ti", "4c", 0.1682, 0.25, 0.124], ["Si", "4c", 0.1294, 0.25, 0.4357], ["Si", "4c", 0.1502, 0.25, 0.8111]], "relaxed_in": "r²SCAN", "starting_structure": "a calculated one from the Open Quantum Materials Database"}, "ground_state": {"method": "r²SCAN", "program": "our DFT code", "energy_above_hull_meV_per_atom": 90, "magnetic_order": "none"}, "notes_on_the_results": {"notes": ["The remaining notes are on the crystal's structure and ground state.", "The crystal lies 90 meV per atom above another structure of this formula, one from the Materials Project in space group Cmcm.", "Another structure of this formula, a measured one (COD 1532210) in space group Fddd, lies 67 meV per atom below the crystal."]}, "run_times": {"this_property": ["Our DFT code, r²SCAN single point with Bader charges (12 atoms, 480 k-points): 29 s on 4 vCPUs (AMD EPYC)."]}}